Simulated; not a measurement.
{"formula": "(C4H4N2)(C4H4O4)", "space_group": "P-1", "property": "Bader charges", "method": {"name": "r²SCAN+rVV10, with Bader's analysis of the density", "program": "our DFT code", "known_error": "In our tests on over 100 crystals, our DFT code's and VASP's mean charges of an element differed by 0.01 e in the median, and by about 0.3 e at most, in perchlorates, where our DFT code's match a calculation with all the electrons."}, "notes": ["Sites are numbered by element in the order of the structure's list, and are given only where an element's atoms differ by 0.05 e or more.", "A Bader charge is not an oxidation state: in a salt it's usually smaller, and in an alloy it also counts how the atoms share the space.", "Our own script averages the atoms' charges, and gives any maximum of the density on a bond between two like atoms of a non-metal or metalloid to those atoms.", "The remaining notes are on the crystal's structure and ground state.", "In a crystal of molecules, the gap in r²SCAN+rVV10 was typically 35 to 45% narrower than by G₀W₀ in our tests."], "structure": {"cell": {"a": 5.031, "b": 6.093, "c": 6.654, "alpha": 85.35, "beta": 83.62, "gamma": 85.47}, "sites": [["C", "2i", 0.0281, 0.1051, 0.4803], ["C", "2i", 0.1066, 0.6954, 0.9892], ["C", "2i", 0.1328, 0.3422, 0.8922], ["C", "2i", 0.2805, 0.1636, 0.3587], ["H", "2i", 0.1087, 0.7614, 0.4636], ["H", "2i", 0.1984, 0.8515, 0.9805], ["H", "2i", 0.2445, 0.2147, 0.8069], ["H", "2i", 0.4961, 0.4074, 0.2703], ["O", "2i", 0.3233, 0.3745, 0.3622], ["O", "2i", 0.4301, 0.0316, 0.2637], ["N", "2i", 0.2374, 0.5377, 0.8814]], "relaxed_in": "r²SCAN+rVV10", "starting_structure": "a measured one from the Crystallography Open Database"}, "values": {"mean_charges_e": {"C": 0.69, "H": 0.26, "O": -1.23, "N": -1.3}, "charges_of_unlike_sites_e": {"C1": -0.03, "C2": 0.55, "C3": 0.56, "C4": 1.68, "H1": 0.12, "H2": 0.13, "H3": 0.14, "H4": 0.64}, "mean_basin_volumes_Å3": {"C": 8.6, "H": 4.5, "O": 17.2, "N": 14.0}}, "ground_state": {"method": "r²SCAN+rVV10", "program": "our DFT code", "energy_above_hull_meV_per_atom": 248, "magnetic_order": "none"}, "notes_on_the_results": {"notes": ["The remaining notes are on the crystal's structure and ground state.", "Its volume ends 6% smaller than in the measured structure from which it began. The calculation leaves out thermal and zero-point expansion."]}, "run_times": {"this_property": ["Our DFT code, r²SCAN+rVV10 single point with Bader charges (22 atoms, 192 k-points): 13 s on 16 vCPUs (AMD EPYC)."]}}